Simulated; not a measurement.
{"formula": "C16H14Br2S2", "space_group": "P1", "property": "spin–orbit splittings at the band edges", "method": {"name": "r²SCAN with spin–orbit coupling", "program": "dft", "known_error": "In our tests on 11 semiconductors with no atom heavier than tellurium, r²SCAN's split-off energies were typically 5% under the measured ones (in Carrier and Wei, arXiv:cond-mat/0403409), while its gaps are usually too narrow, and its spin splittings have had only one test against measurement (Sakano et al., arXiv:1205.3005)."}, "notes": ["The bands, and so the gap, were made self-consistent with spin–orbit coupling, with no atom moved.", "Coordinates of k are in the reciprocal axes of the conventional cell.", "The remaining notes are on the crystal's structure and ground state.", "In a crystal of molecules, the gap in r²SCAN+rVV10 was typically 35 to 45% narrower than by G₀W₀ in our tests."], "values": {"r²SCAN_gap_without_the_coupling_eV": 3.22, "r²SCAN_gap_with_the_coupling_eV": 3.22, "valence_top_at": "near k = (−0.36, 0.13, 0.1)", "conduction_bottom_at": "Γ", "valence_spin_splitting_meV": 1, "conduction_spin_splitting_meV": 0, "conduction_spin_splitting_coefficient_α_eV_Å": "under 0.05"}, "structure": {"cell": {"a": 6.755, "b": 9.823, "c": 12.039, "alpha": 91.77, "beta": 104.2, "gamma": 103.34}, "sites": [["C", "1a", 0, 0, 0], ["C", "1a", 0.0042, 0.7864, 0.6223], ["C", "1a", 0.01, 0.9874, 0.4995], ["C", "1a", 0.0166, 0.1105, 0.9302], ["C", "1a", 0.0959, 0.0283, 0.1177], ["C", "1a", 0.1116, 0.2476, 0.978], ["C", "1a", 0.1901, 0.1654, 0.1654], ["C", "1a", 0.1915, 0.2775, 0.0966], ["C", "1a", 0.2657, 0.4495, 0.5685], ["C", "1a", 0.2695, 0.6484, 0.4421], ["C", "1a", 0.2751, 0.4262, 0.1523], ["C", "1a", 0.3268, 0.6019, 0.5508], ["C", "1a", 0.35, 0.786, 0.4225], ["C", "1a", 0.4559, 0.6987, 0.6414], ["C", "1a", 0.472, 0.9297, 0.9222], ["C", "1a", 0.4917, 0.8803, 0.5114], ["C", "1a", 0.5371, 0.8362, 0.6216], ["C", "1a", 0.5533, 0.079, 0.9765], ["C", "1a", 0.5578, 0.1953, 0.9126], ["C", "1a", 0.5968, 0.0244, 0.4863], ["C", "1a", 0.6327, 0.1075, 0.095], ["C", "1a", 0.6536, 0.3311, 0.9616], ["C", "1a", 0.6705, 0.4085, 0.5772], ["C", "1a", 0.726, 0.2435, 0.1445], ["C", "1a", 0.7329, 0.5981, 0.445], ["C", "1a", 0.7489, 0.3581, 0.0793], ["C", "1a", 0.7794, 0.5526, 0.5545], ["C", "1a", 0.8152, 0.7351, 0.4257], ["C", "1a", 0.8698, 0.8565, 0.9499], ["C", "1a", 0.8771, 0.5024, 0.1277], ["C", "1a", 0.9253, 0.6484, 0.6409], ["C", "1a", 0.9448, 0.8344, 0.5143], ["H", "1a", 0.0876, 0.943, 0.1729], ["H", "1a", 0.1086, 0.8601, 0.6929], ["H", "1a", 0.0986, 0.4024, 0.5299], ["H", "1a", 0.1147, 0.3329, 0.9228], ["H", "1a", 0.175, 0.0315, 0.5443], ["H", "1a", 0.1679, 0.5742, 0.3711], ["H", "1a", 0.2573, 0.1869, 0.2577], ["H", "1a", 0.2888, 0.4278, 0.2447], ["H", "1a", 0.2994, 0.4323, 0.6597], ["H", "1a", 0.3101, 0.8182, 0.336], ["H", "1a", 0.3121, 0.8855, 0.93], ["H", "1a", 0.4328, 0.4723, 0.1419], ["H", "1a", 0.4633, 0.9258, 0.8305], ["H", "1a", 0.4982, 0.665, 0.7274], ["H", "1a", 0.5204, 0.1035, 0.5106], ["H", "1a", 0.584, 0.0275, 0.3942], ["H", "1a", 0.6292, 0.0207, 0.1484], ["H", "1a", 0.6474, 0.9093, 0.6907], ["H", "1a", 0.6218, 0.5261, 0.3757], ["H", "1a", 0.6636, 0.4176, 0.9077], ["H", "1a", 0.6795, 0.4043, 0.6687], ["H", "1a", 0.7486, 0.3295, 0.5544], ["H", "1a", 0.797, 0.5816, 0.0905], ["H", "1a", 0.8411, 0.8453, 0.8563], ["H", "1a", 0.9017, 0.5165, 0.2207], ["H", "1a", 0.9471, 0.7745, 0.9836], ["H", "1a", 0.9488, 0.0902, 0.8377], ["H", "1a", 0.9891, 1.007, 0.4092], ["S", "1a", 0.1309, 0.5542, 0.092], ["S", "1a", 0.3965, 0.3427, 0.4976], ["S", "1a", 0.616, 0.8039, 0.9862], ["S", "1a", 0.8715, 0.0934, 0.5651], ["Br", "1a", 0.0176, 0.5927, 0.7917], ["Br", "1a", 0.4363, 0.1727, 0.7508], ["Br", "1a", 0.736, 0.7838, 0.2719], ["Br", "1a", 0.8318, 0.2657, 0.3079]], "relaxed_in": "r²SCAN+rVV10", "starting_structure": "a measured one from the Crystallography Open Database"}, "ground_state": {"method": "r²SCAN+rVV10", "program": "dft", "energy_above_hull_meV_per_atom": 154, "magnetic_order": "none"}, "notes_on_the_results": {"notes": ["Without the coupling, neither edge is a threefold level that lies clear of the other bands, so no split-off energy is given.", "Spins at the valence edge: the band's two branches lie within 1 meV of each other. The edge lies 0.195 Å⁻¹ from the zone-boundary point k = (0.5, 0, 0), where time reversal makes them meet, and 13 meV higher than the band there. That is more than the splitting, so the edge has been moved by something else, and no linear coefficient describes it.", "Spins at the conduction edge: the band's two branches lie within 1 meV of each other. Near Γ they have no splitting that is linear in k, or one with a coefficient under 0.05 eV Å."]}, "run_times": {"this_property": ["r²SCAN single point, 2 runs (68 atoms): 20 s (16 k-points) and 1.7 min (60 k-points) on 16 vCPUs (Intel Xeon).", "r²SCAN single point with band energies, 3 runs (68 atoms, 16 k-points): from 64 s (bands at 67 k-points) to 94 s (bands at 37 k-points) on 16 vCPUs (Intel Xeon), summing to 3.9 min.", "r²SCAN+SOC single point with band energies (68 atoms, 16 k-points, with a search for the band edges over many further k-points): 5.0 min on 16 vCPUs (Intel Xeon).", "Together these used 2.9 vCPU-hours."]}}